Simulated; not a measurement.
{"formula": "K3Au3Sb2", "space_group": "R-3m", "property": "infrared spectrum", "method": {"name": "r²SCAN+rVV10, from the harmonic vibrations at Γ and the Born charges, with the response to a field in r²SCAN", "program": "dft", "known_error": "In our tests of r²SCAN on 200 measured infrared and Raman lines of 41 crystals, half of the frequencies were within 1.6% and nine in ten within 7%, soft ones worst, but no intensity was compared with a measurement."}, "notes": ["Only a few kinds of bond are examined in naming a mode's motion, so it may also stretch others.", "The lines are at their harmonic, transverse frequencies. Stability away from Γ wasn't calculated. Intensities are areas, averaged over directions and for a mole of the formula as it's written. A relative one has the largest as 100, and is null where symmetry forbids the line. Brackets give the direction of the field that is absorbed. Only the main shares of the kinetic energy are given.", "The values leave out spin–orbit coupling.", "The remaining notes are on the crystal's structure and ground state.", "Without spin–orbit coupling, a narrow gap in r²SCAN+rVV10 of a compound of Sb, Te, Hg or Tl can be too wide as well as too narrow.", "With spin–orbit coupling a gap in r²SCAN+rVV10 is usually too narrow, so it needn't be nearer the real one than the gap without."], "structure": {"cell": {"a": 6.154, "c": 21.542}, "sites": [["K", "3a", 0, 0, 0], ["K", "6c", 0, 0, 0.4204], ["Au", "9d", 0.5, 0, 0.5], ["Sb", "6c", 0, 0, 0.2599]], "relaxed_in": "r²SCAN+rVV10", "starting_structure": "a measured one from the Crystallography Open Database"}, "values": {"infrared_active_lines": 9, "strongest_line_cm-1": 152, "its_intensity_km_per_mol": 269, "total_intensity_km_per_mol": 655, "highest_polar_longitudinal_frequency_cm-1": 198, "lines": [{"frequency_cm-1": 36, "symmetry": "Eu (⊥ c)", "relative_intensity": 4, "raman_active": false, "kinetic_energy": "Au 97%"}, {"frequency_cm-1": 52, "symmetry": "A1u", "relative_intensity": null, "raman_active": false, "kinetic_energy": "Au 100%"}, {"frequency_cm-1": 53, "symmetry": "A2u (∥ c)", "relative_intensity": 6, "raman_active": false, "kinetic_energy": "K 49%, Au 45%"}, {"frequency_cm-1": 55, "symmetry": "A2u (∥ c)", "relative_intensity": 33, "raman_active": false, "kinetic_energy": "K 48%, Au 35%, Sb 18%"}, {"frequency_cm-1": 62, "symmetry": "Eu (⊥ c)", "relative_intensity": 3, "raman_active": false, "kinetic_energy": "Au 71%, Sb 23%"}, {"frequency_cm-1": 84, "symmetry": "Eu (⊥ c)", "relative_intensity": 35, "raman_active": false, "kinetic_energy": "K 86%"}, {"frequency_cm-1": 91, "symmetry": "Eg", "relative_intensity": null, "raman_active": true, "kinetic_energy": "Sb 57%, K 43%"}, {"frequency_cm-1": 108, "symmetry": "A2u (∥ c)", "relative_intensity": 21, "raman_active": false, "kinetic_energy": "K 91%"}, {"frequency_cm-1": 122, "symmetry": "Eu (⊥ c)", "relative_intensity": 5, "raman_active": false, "kinetic_energy": "K 85%"}, {"frequency_cm-1": 132, "symmetry": "Eg", "relative_intensity": null, "raman_active": true, "kinetic_energy": "K 57%, Sb 43%"}, {"frequency_cm-1": 134, "symmetry": "A1g", "relative_intensity": null, "raman_active": true, "kinetic_energy": "K 84%, Sb 16%"}, {"frequency_cm-1": 152, "symmetry": "Eu (⊥ c)", "relative_intensity": 100, "raman_active": false, "kinetic_energy": "Sb 45%, Au 44%", "motion": "stretches Au–Sb"}, {"frequency_cm-1": 170, "symmetry": "A1g", "relative_intensity": null, "raman_active": true, "kinetic_energy": "Sb 84%, K 16%", "motion": "stretches Au–Sb"}, {"frequency_cm-1": 191, "symmetry": "A2u (∥ c)", "relative_intensity": 37, "raman_active": false, "kinetic_energy": "Au 51%, Sb 49%", "motion": "stretches Au–Sb"}]}, "ground_state": {"method": "r²SCAN+rVV10", "program": "dft", "energy_above_hull_meV_per_atom": 0, "magnetic_order": "none"}, "notes_on_the_results": {"notes": ["By symmetry, the optical modes are 2A1g + 2Eg, seen in Raman spectra alone; 4A2u + 5Eu, seen in infrared spectra alone; and A1u, seen in neither.", "The Born charges, as means over directions and each element's atoms, are 1.19 for K, 0.27 for Au and −2.20 for Sb. A line's dipole needn't follow from the mean Born charges, since their principal values run from 1.10 to 1.65 for K, from −0.68 to 1.95 for Au and from −2.79 to −1.90 for Sb."]}, "run_times": {"this_property": ["r²SCAN+rVV10 finite-difference Γ-point phonons with their ground state (8 atoms, 108 k-points): 27 s on 16 vCPUs (AMD EPYC).", "r²SCAN DFPT permittivity and Born charges with their ground state (8 atoms, 108 k-points, 7×7×7 k-mesh for the density and further k-points of its own for the field's response): 98 s on 16 vCPUs (AMD EPYC).", "Together these used 33 vCPU-minutes."]}}